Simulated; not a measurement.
{"subject": "Diffusion of Al in place of Si, with one Si vacancy, along the coincidence interface of Si-terminated NiSi2(111) with O-terminated α-quartz SiO2(0001)", "series": ["Vacancies, alone or with a guest, diffusing along the coincidence interface of Si-terminated NiSi2(111) with O-terminated α-quartz SiO2(0001), in which the moving element changes", "Diffusion of Al in place of Si, with one Si vacancy, along interfaces of NiSi2 (fluorite), in which the liner or cap changes"], "method": "Plane-wave PAW r²SCAN in our DFT code, at a cutoff of 540 eV, with no spin–orbit coupling, zero-point energy, tunnelling or entropy. The periodic cell has 179 sites and one defect, 10.1 Å from its images. Its size is fixed, as are the atoms at its second interface, 16.6 Å away through the NiSi2 and 10.9 Å on the other side. The perfect crystal's cell has 96 sites, and meshes that are about as dense. A learned potential proposed the defect's forms and the hops between them, some of several atoms at once, from 4.5 Å into the NiSi2, where heights are negative, to 1.0 Å beyond the interface. Any Si site of the SiO2 in that zone counted as the wire's do. The guest wasn't tried on the other sites of the SiO2 or inside that, where it may lie lower. An optimiser of ours then relaxed on r²SCAN's forces the forms that might be lowest, and the forms and saddles of the lowest routes, aiming at 0.03 eV/Å, on 4 k-points and with a Gaussian smearing of 0.25 eV. Those runs had no spin. It passed by those of the host's hops that the potential, corrected by the case's DFT results, put about 0.3 eV or more under their route's top. For some lesser hop it found only a path that stays under the route's top, and no saddle. Hops in which atoms pass from site to site in a ring round the cell, or that take an antisite about half its width from the rest of the defect, were left out. Each relaxed hop was traced from end to end, in steps that move no atom by more than about 1 Å, so a short one may have no points but its ends and its top. No frequencies were calculated. Each energy is a single point on 24 k-points, with a search for lower electronic states, extrapolated from a smearing of 0.15 eV. There the program solves a few k-points and interpolates to the rest, and the search's trials take a coarser mesh. The other methods are such single points on r²SCAN's deciding structures, on 24 k-points, scaled to their own volume of NiSi2: PBEsol (510 eV, lengths × 1.0007) and RPBE (510 eV, lengths × 1.0174). Lengths, charges and moments are r²SCAN's. A route is a chain of hops that carries Al on without end, at least partly along the named direction, and its migration barrier is its highest point over that defect's lowest form. A guest and its vacancy or extra atom travel together, within about half the cell's width, so routes on which they part are left out. Of the host's atoms only Si was sent from site to site, so forms and routes with antisites weren't sought, though any that turned up count. They could raise or lower the barrier. Each migration barrier counts from the lowest state in its own cell, so where the interface binds the mover it can have a higher one than the crystal and still carry more.", "known_errors": "In random cases without a gap, a second search, twice as hard and on another potential, changed the easiest direction's value by 0.03 eV on average (2% of the mean value), and by over 0.1 eV in 4 of 32, and the other direction's by 0.02 eV on average (1% of the mean value), and by over 0.1 eV in 3 of 32. In tests, mostly of metals' grain boundaries, a new search in a cell of about twice the area changed the easiest direction's value by 0.15 eV on average (8% of the mean value), and by over 0.1 eV in 7 of 12, and the other direction's by 0.13 eV on average (6% of the mean value), and by over 0.1 eV in 3 of 11. One ordered boundary or interface at 0 K isn't a real one, which is more disordered and has many routes. ", "lab_check": "This sort missed its lab check, of activation energies along wires' interfaces. Differences between liners or caps were off by 0.39 eV, or 128% of their measured size. Real liners and caps are often amorphous, and ours are crystals.", "clean_interface": {"method": "r²SCAN", "surface_cells_of_wire_and_partner": [7, 4], "angle_between_their_shortest_lattice_vectors_deg": 19.1, "wire_strain_percent": 0, "partner_principal_strains_percent": [2.4, 2.4], "wire_thickness_A": 16.6, "partner_thickness_A": 10.9, "wire_atoms_in_a_full_layer": 21, "wire_atoms_added_at_the_interface": 6, "wires_outer_layers": [{"atoms": 27, "spacing_from_the_partners_first_layer_A": 3.17}], "pairs_across_the_interface": {"Ni-O": {"shortest_A": 3.16}, "Ni-Si": {"shortest_A": 3.82}, "Si-O": {"shortest_A": 1.61, "within_2.12_A": {"pairs_per_nm2": 9.1, "mean_A": 1.64}}, "Si-Si": {"shortest_A": 3.04}}, "a_layer_of_the_wire": "It has 3 planes, over which its values are means. The outermost plane is 1.77 Å from the partner's first layer.", "work_of_separation_J_m2": 5.64, "parted_face": "The faces keep the interface's own arrangement or number of atoms, so they aren't both perfect.", "work_of_adhesion_against_a_perfect_face_J_m2": 4.92, "work_of_parting_one_layer_within_the_wire_J_m2": 2.64, "bonds_that_the_partners_bare_face_formed_A": {"O-O": [1.61, 1.61, 1.61, 1.62]}, "partner": "Every layer of it has distorted, by 0.22 to 0.83 Å.", "found_by": "learned potentials' searches over translations and the number of the wire's formula units, with the lowest forms relaxed in r²SCAN. The orientation and termination were chosen, and the interface was kept sharp.", "antisites": "The clean interface already has Ni on a site of the crystal's Si (4.9 Å from the plane). Sites here are named by their atoms in the clean cell. So a guest or vacancy in such an atom's place is really on the other sublattice, and its binding includes that antisite's removal, while the other element in its place restores the crystal's order."}, "doubts": ["Some of these results are doubtful; see the notes after them."], "in_the_perfect_crystal": [{"defect": "Al in place of Si, with one Si vacancy", "searched": {"PET-MAD": {"starts": 105, "forms": 8, "paths": 13}, "r²SCAN": {"forms": 5, "paths": 2}}, "forms": [{"form": "A", "Al": {"neighbours_A": {"Ni": [2.39, 2.39, 2.39, 2.41], "Si": [2.68, 2.68, 2.68, 2.69, 2.69, 2.69]}, "next_atom_beyond_those_A": 3.8, "Voronoi_volume_A3": 14.4, "from_the_nearest_Si_site_A": 0.01, "Bader_charge_e": 2.2}, "emptiest_Si_site_before_it_was_emptied": {"neighbours_A": {"Ni": [2.33, 2.33, 2.33, 2.33], "Si": [2.69, 2.69, 2.69, 2.69, 2.69, 2.69]}, "next_atom_beyond_those_A": 3.81, "Voronoi_volume_A3": 14.0}, "nearest_atom_to_that_site_now_A": 2.43, "Al_to_that_A": 4.65, "over_the_lowest_form_eV": {"r²SCAN": 0.0}}, {"form": "B", "Al": {"neighbours_A": {"Ni": [2.39, 2.39, 2.39, 2.4], "Si": [2.68, 2.68, 2.68, 2.68, 2.69, 2.69]}, "next_atom_beyond_those_A": 3.81, "Voronoi_volume_A3": 14.4, "from_the_nearest_Si_site_A": 0.0, "Bader_charge_e": 2.2}, "emptiest_Si_site_before_it_was_emptied": {"neighbours_A": {"Ni": [2.33, 2.33, 2.33, 2.33], "Si": [2.69, 2.69, 2.69, 2.69, 2.69, 2.69]}, "next_atom_beyond_those_A": 3.81, "Voronoi_volume_A3": 14.0}, "nearest_atom_to_that_site_now_A": 2.43, "Al_to_that_A": 6.02, "over_the_lowest_form_eV": {"r²SCAN": 0.02}}, {"form": "C", "Al": {"neighbours_A": {"Ni": [2.39, 2.39, 2.39, 2.39], "Si": [2.68, 2.68, 2.68, 2.68, 2.76, 2.76]}, "next_atom_beyond_those_A": 3.81, "Voronoi_volume_A3": 14.6, "from_the_nearest_Si_site_A": 0.0, "Bader_charge_e": 2.18}, "emptiest_Si_site_before_it_was_emptied": {"neighbours_A": {"Ni": [2.33, 2.33, 2.33, 2.33], "Si": [2.69, 2.69, 2.69, 2.69, 2.69, 2.69]}, "next_atom_beyond_those_A": 3.81, "Voronoi_volume_A3": 14.0}, "nearest_atom_to_that_site_now_A": 2.42, "Al_to_that_A": 5.39, "over_the_lowest_form_eV": {"r²SCAN": 0.06}}, {"form": "D", "Al": {"neighbours_A": {"Ni": [2.36, 2.4, 2.4, 2.41], "Si": [2.67, 2.68, 2.68, 2.69, 2.69, 2.69]}, "next_atom_beyond_those_A": 3.8, "Voronoi_volume_A3": 14.4, "from_the_nearest_Si_site_A": 0.02, "Bader_charge_e": 2.2}, "emptiest_Si_site_before_it_was_emptied": {"neighbours_A": {"Ni": [2.33, 2.33, 2.33, 2.33], "Si": [2.69, 2.69, 2.69, 2.69, 2.69, 2.69]}, "next_atom_beyond_those_A": 3.81, "Voronoi_volume_A3": 14.0}, "nearest_atom_to_that_site_now_A": 2.41, "Al_to_that_A": 3.79, "over_the_lowest_form_eV": {"r²SCAN": 0.07}}, {"form": "E", "Al": {"neighbours_A": {"Ni": [2.38, 2.38, 2.46, 2.47], "Si": [2.67, 2.68, 2.68, 2.68, 2.8]}, "next_atom_beyond_those_A": 3.64, "Voronoi_volume_A3": 16.0, "from_the_nearest_Si_site_A": 0.13, "Bader_charge_e": 2.09}, "emptiest_Si_site_before_it_was_emptied": {"neighbours_A": {"Ni": [2.33, 2.33, 2.33, 2.33], "Si": [2.69, 2.69, 2.69, 2.69, 2.69, 2.69]}, "next_atom_beyond_those_A": 3.81, "Voronoi_volume_A3": 14.0}, "nearest_atom_to_that_site_now_A": 2.43, "Al_to_that_A": 2.56, "over_the_lowest_form_eV": {"r²SCAN": 0.26}}], "main_hops": [{"hop": 1, "between_forms": ["E", "E"], "atoms_that_move_A": [["Al", 2.44]], "Al_at_the_top": {"neighbours_A": {"Ni": [2.19, 2.19]}, "next_atom_beyond_those_A": 2.96, "Voronoi_volume_A3": 17.9, "Bader_charge_e": 1.92}, "top_over_its_two_ends_eV": {"r²SCAN": [0.98, 0.98]}, "top_over_the_lowest_form_eV": {"r²SCAN": 1.24}}, {"hop": 2, "between_forms": ["D", "E"], "atoms_that_move_A": [["Si", 2.5]], "Si_at_the_top": {"neighbours_A": {"Ni": [2.12, 2.14]}, "next_atom_beyond_those_A": 2.78, "Voronoi_volume_A3": 17.6, "Bader_charge_e": 0.6}, "top_over_its_two_ends_eV": {"r²SCAN": [1.38, 1.19]}, "top_over_the_lowest_form_eV": {"r²SCAN": 1.44}}], "lowest_route_in_any_direction": {"hops_in_a_repeat": 10, "repeat_A": 5.38, "highest_hop": 2, "migration_barrier_eV": {"r²SCAN": 1.44, "PBEsol": 1.31, "RPBE": 1.26}}}], "at_the_interface": [{"defect": "Al in place of Si, with one Si vacancy", "searched": {"PET-MAD": {"starts": 700, "forms": 419, "paths": 341}, "r²SCAN": {"forms": 54, "paths": 12, "further_tops_looked_at": 10}}, "forms": [{"form": "A", "Al": {"height_A": 0.5, "neighbours_A": {"O": [1.71, 1.72]}, "next_atom_beyond_those_A": 2.34, "Voronoi_volume_A3": 12.4, "from_the_nearest_Si_site_A": 0.49, "Bader_charge_e": 2.36}, "emptiest_Si_site_before_it_was_emptied": {"height_A": -2.08, "neighbours_A": {"Ni": [2.25, 2.3, 2.32, 2.36], "Si": [2.59, 2.66, 2.71, 2.81]}, "next_atom_beyond_those_A": 3.28, "Voronoi_volume_A3": 15.9}, "nearest_atom_to_that_site_now_A": 2.26, "Al_to_that_A": 3.99, "host_atoms_well_off_their_sites": 4, "over_the_lowest_form_eV": {"r²SCAN": 0.0}}, {"form": "B", "Al": {"height_A": 0.53, "neighbours_A": {"O": [1.72, 1.73]}, "next_atom_beyond_those_A": 2.29, "Voronoi_volume_A3": 12.2, "from_the_nearest_Si_site_A": 0.52, "Bader_charge_e": 2.36}, "emptiest_Si_site_before_it_was_emptied": {"height_A": -2.08, "neighbours_A": {"Ni": [2.25, 2.3, 2.32, 2.36], "Si": [2.59, 2.66, 2.71, 2.81]}, "next_atom_beyond_those_A": 3.28, "Voronoi_volume_A3": 15.9}, "nearest_atom_to_that_site_now_A": 2.3, "Al_to_that_A": 4.04, "over_the_lowest_form_eV": {"r²SCAN": 0.05}}, {"form": "C", "Al": {"height_A": -1.98, "neighbours_A": {"Ni": [2.32, 2.4, 2.42, 2.42], "Si": [2.59, 2.69, 2.79, 2.8]}, "next_atom_beyond_those_A": 3.2, "Voronoi_volume_A3": 16.5, "from_the_nearest_Si_site_A": 0.11, "Bader_charge_e": 1.91}, "emptiest_Si_site_before_it_was_emptied": {"height_A": -3.48, "neighbours_A": {"Ni": [2.3, 2.31, 2.33, 2.4], "Si": [2.57, 2.62, 2.63, 2.74, 2.76, 2.78]}, "next_atom_beyond_those_A": 3.71, "Voronoi_volume_A3": 14.0}, "nearest_atom_to_that_site_now_A": 2.23, "Al_to_that_A": 4.52, "over_the_lowest_form_eV": {"r²SCAN": 1.41}}, {"form": "D", "Al": {"height_A": -1.81, "neighbours_A": {"O": [1.98], "Ni": [2.37, 2.39, 2.47], "Si": [2.57, 2.63]}, "next_atom_beyond_those_A": 2.81, "Voronoi_volume_A3": 15.8, "from_the_nearest_Si_site_A": 0.74, "Bader_charge_e": 2.1}, "emptiest_Si_site_before_it_was_emptied": {"height_A": -2.08, "neighbours_A": {"Ni": [2.25, 2.3, 2.32, 2.36], "Si": [2.59, 2.66, 2.71, 2.81]}, "next_atom_beyond_those_A": 3.28, "Voronoi_volume_A3": 15.9}, "nearest_atom_to_that_site_now_A": 1.98, "Al_to_that_A": 3.33, "host_atoms_well_off_their_sites": 1, "over_the_lowest_form_eV": {"r²SCAN": 1.49}}, {"form": "E", "Al": {"height_A": -1.96, "neighbours_A": {"Ni": [2.31, 2.37, 2.41, 2.47], "Si": [2.59, 2.72, 2.73, 2.78]}, "next_atom_beyond_those_A": 3.09, "Voronoi_volume_A3": 16.2, "from_the_nearest_Si_site_A": 0.14, "Bader_charge_e": 1.92}, "emptiest_Si_site_before_it_was_emptied": {"height_A": -2.04, "neighbours_A": {"Ni": [2.38, 2.39, 2.4], "Si": [2.41, 2.56, 2.63]}, "next_atom_beyond_those_A": 2.92, "Voronoi_volume_A3": 18.8}, "nearest_atom_to_that_site_now_A": 1.98, "Al_to_that_A": 3.99, "over_the_lowest_form_eV": {"r²SCAN": 1.62}}], "main_hops": [{"hop": 1, "between_forms": ["E", "D"], "atoms_that_move_A": [["Al", 3.4]], "Al_at_the_top": {"height_A": -1.31, "neighbours_A": {"O": [1.87], "Ni": [2.24, 2.47], "Si": [2.55, 2.57]}, "next_atom_beyond_those_A": 2.99, "Voronoi_volume_A3": 17.4, "Bader_charge_e": 1.92}, "top_over_its_two_ends_eV": {"r²SCAN": [0.88, 1.01]}, "top_over_the_lowest_form_eV": {"r²SCAN": 2.5}}, {"hop": 2, "between_forms": ["one that isn't listed", "one that isn't listed"], "atoms_that_move_A": [["Si", 2.34]], "Si_at_the_top": {"height_A": -2.9, "neighbours_A": {"Ni": [2.1, 2.11]}, "next_atom_beyond_those_A": 2.69, "Voronoi_volume_A3": 18.2, "Bader_charge_e": 0.7}, "top_over_the_lowest_form_eV": {"r²SCAN": 2.61}}, {"hop": 3, "between_forms": ["C", "E"], "atoms_that_move_A": [["Si", 2.48]], "Si_at_the_top": {"height_A": -2.27, "neighbours_A": {"Ni": [2.13, 2.15]}, "next_atom_beyond_those_A": 2.62, "Voronoi_volume_A3": 20.4, "Bader_charge_e": 0.54}, "top_over_its_two_ends_eV": {"r²SCAN": [1.3, 1.09]}, "top_over_the_lowest_form_eV": {"r²SCAN": 2.71}}], "lowest_route_along_[-101]": {"highest_hop": 3, "migration_barrier_eV": {"r²SCAN": 2.71, "PBEsol": 2.43, "RPBE": 2.51}}, "lowest_route_along_[1-21]": {"highest_hop": 3, "migration_barrier_eV": {"r²SCAN": 2.71, "PBEsol": 2.43, "RPBE": 2.51}}}], "result": {"in the perfect crystal": {"migration_barrier_eV": {"r²SCAN": 1.44, "PBEsol": 1.31, "RPBE": 1.26}}, "along [-101]": {"migration_barrier_eV": {"r²SCAN": 2.71, "PBEsol": 2.43, "RPBE": 2.51}}, "along [1-21]": {"migration_barrier_eV": {"r²SCAN": 2.71, "PBEsol": 2.43, "RPBE": 2.51}}, "segregation_energy_eV_negative_if_bound": {"r²SCAN": 0.57, "PBEsol": 0.23, "RPBE": 0.02}, "easiest_top_over_the_lowest_state_in_the_perfect_crystal_eV": {"r²SCAN": 3.28, "PBEsol": 2.66, "RPBE": 2.53}, "easiest_direction_less_the_perfect_crystal_eV": {"r²SCAN": 1.26, "PBEsol": 1.13, "RPBE": 1.26}, "agreement": "The methods agree on the sign. In r²SCAN, PBEsol and RPBE the migration barrier is higher along the interface. They span 0.13 eV, or 10% of the largest.", "with_the_segregation_energy_counted": {"about": "That difference plus the segregation energy is the change in the activation energy of the flux that this defect carries, while it's dilute and in equilibrium with the perfect crystal. A strongly bound one soon fills its sites, and then gains less. Another defect may carry more.", "easiest_direction_less_the_perfect_crystal_eV": {"r²SCAN": 1.83, "PBEsol": 1.36, "RPBE": 1.27}, "agreement": "The methods agree on the sign. In r²SCAN, PBEsol and RPBE that flux has a higher activation energy along the interface. They span 0.56 eV, or 31% of the largest."}, "second_code": "On the same structures and the relaxations' k-points, r²SCAN gives the easiest route a migration barrier of 2.71 eV in our DFT code and 2.73 eV in VASP, 1% apart.", "log10_rates": {"about": "The common logarithm of (kT/h) exp(−E/kT), per second, with that migration barrier as E. The prefactor is assumed, and entropies and correlation are left out, so it may be off by a few powers of ten. It's for a defect that is already there.", "at_100_C": {"easiest direction": {"r²SCAN": -23.7, "PBEsol": -19.9, "RPBE": -21.0, "spread": 3.8}, "perfect crystal": {"r²SCAN": -6.6, "PBEsol": -4.8, "RPBE": -4.1, "spread": 2.5}}, "at_400_C": {"easiest direction": {"r²SCAN": -7.1, "PBEsol": -5.0, "RPBE": -5.6, "spread": 2.1}, "perfect crystal": {"r²SCAN": 2.4, "PBEsol": 3.3, "RPBE": 3.7, "spread": 1.3}}}}, "structures": {"of": "Al in place of Si, with one Si vacancy, at the interface, relaxed in r²SCAN", "cell_A": [[9.52, 3.2978, 0.0], [-7.616, 6.5957, 0.0], [-0.1953, -0.3357, 27.5296]], "interface_at_z_A": 13.76, "symbols": "Ni Ni Ni Ni Ni Ni Ni O O O O O O O O Si Si Si Si Si Si Si Si Si Si Si Si Si Si Si Si Si Si Ni Ni Ni Ni Ni Ni Ni Ni Ni Ni Ni Ni Ni Ni Ni Ni Ni Ni Ni Ni Ni Ni Ni Ni Ni Ni Ni Ni O O O O O O O O O O O O O O O O O O O O O O O O O O O O O O O O O O O O O O O O Ni Ni Si Si Si Si Si Si Si Si Si Si Si Si Si Si Si Si Si Si Si Si Si Si Si Si Si Si Si Si Si Si Si Si Si Si Si Si Si Si Si Si Si Si Si Si Si Si Si Si Si Si Si Si Si Si Si Si Si Si Si Si Si Si Si Si Si Si Si Si Si Si Si Si Si Si Al", "lowest_form_A": [[-1.74, 1.22, 26.25], [-3.65, 4.5, 26.31], [2.08, 1.29, 26.14], [0.28, 4.61, 26.12], [-1.82, 7.69, 25.91], [4.02, 4.52, 26.15], [2.06, 7.89, 26.2], [3.27, 1.29, 23.21], [-1.68, 4.64, 23.58], [7.64, 2.52, 23.68], [2.84, 5.8, 23.77], [3.87, 3.5, 24.17], [0.03, 6.48, 23.38], [-0.31, 2.35, 23.74], [-5.04, 5.41, 23.82], [0.15, 2.38, 25.32], [-0.93, 5.78, 24.53], [3.78, 1.88, 24.68], [2.15, 5.79, 25.29], [0.15, 8.96, 25.32], [5.96, 5.67, 25.54], [-5.51, 5.62, 25.4], [-1.65, 3.48, 26.82], [-3.66, 6.7, 26.82], [2.12, 3.44, 26.84], [0.16, 6.78, 26.8], [5.87, 3.31, 26.74], [3.95, 6.72, 26.77], [0.19, 0.18, 26.76], [-4.75, 6.44, 22.61], [-1.24, 3.28, 22.79], [-0.02, 7.9, 22.6], [3.39, 4.51, 22.95], [0.43, 0.49, 1.7], [-1.44, 3.78, 1.72], [-3.39, 7.09, 1.71], [2.33, 3.78, 1.73], [0.4, 7.09, 1.68], [6.13, 3.73, 1.64], [4.24, 7.04, 1.64], [-5.27, 5.95, 4.75], [0.46, 2.68, 4.79], [-1.45, 5.98, 4.77], [4.26, 2.67, 4.78], [2.35, 5.99, 4.75], [0.42, 9.29, 4.74], [6.15, 5.98, 4.74], [-3.24, 4.94, 7.82], [2.37, 1.52, 7.83], [0.51, 4.89, 7.84], [-1.41, 8.17, 7.87], [4.27, 4.78, 7.75], [2.27, 8.24, 7.77], [-1.46, 1.6, 7.81], [-1.48, 3.74, 10.8], [-3.31, 7.03, 10.93], [2.38, 3.77, 10.82], [0.52, 7.19, 10.89], [6.14, 3.82, 10.82], [4.28, 7.07, 11.38], [0.53, 0.49, 10.84], [4.62, 1.9, 14.71], [0.4, 5.21, 14.73], [-0.2, 0.05, 14.69], [5.3, 6.59, 14.68], [2.19, 3.23, 14.76], [-2.12, 5.98, 14.73], [6.8, 4.24, 14.84], [2.89, 7.52, 14.4], [-3.2, 6.87, 16.86], [0.0, 3.06, 16.24], [1.66, 8.24, 16.66], [4.6, 4.55, 16.14], [2.0, 4.81, 16.79], [-0.89, 7.89, 16.1], [-2.64, 2.85, 16.67], [-5.59, 6.06, 16.0], [2.35, 0.84, 18.26], [-1.05, 4.6, 17.99], [7.4, 2.95, 18.04], [3.88, 5.87, 18.3], [3.58, 3.23, 18.19], [0.19, 6.95, 18.32], [-1.05, 2.03, 18.5], [-4.46, 4.92, 18.13], [4.24, 1.51, 20.03], [0.87, 5.02, 19.86], [-0.4, 0.06, 20.0], [-4.08, 3.34, 20.24], [1.76, 2.57, 20.02], [-1.6, 6.08, 20.0], [6.64, 4.32, 20.18], [3.12, 7.85, 19.88], [-3.47, 6.08, 21.7], [-0.36, 3.47, 21.44], [1.29, 8.01, 21.69], [4.62, 4.77, 21.93], [2.13, 4.02, 22.09], [-1.43, 7.96, 21.78], [-2.6, 2.56, 22.33], [-6.1, 6.43, 21.72], [4.32, 4.76, 12.35], [4.26, 7.09, 8.8], [2.32, 1.59, 0.86], [0.44, 4.88, 0.85], [-1.53, 8.13, 0.73], [4.22, 4.82, 0.84], [2.31, 8.18, 0.9], [-1.48, 1.58, 0.93], [-3.35, 4.9, 0.96], [0.45, 2.68, 2.45], [-1.48, 5.99, 2.43], [4.23, 2.67, 2.44], [2.32, 5.98, 2.41], [0.42, 9.27, 2.4], [6.15, 5.95, 2.4], [-5.29, 5.96, 2.4], [-3.37, 7.07, 4.0], [2.36, 3.77, 4.02], [0.44, 7.09, 3.98], [6.14, 3.78, 3.96], [4.25, 7.06, 3.97], [0.44, 0.48, 4.02], [-1.44, 3.78, 4.02], [2.36, 1.54, 5.54], [0.47, 4.89, 5.55], [-1.45, 8.17, 5.55], [4.25, 4.88, 5.5], [2.34, 8.18, 5.51], [-1.48, 1.6, 5.53], [-3.36, 4.88, 5.54], [-1.39, 6.0, 7.1], [4.27, 2.62, 7.1], [2.46, 6.04, 7.16], [0.43, 9.3, 7.08], [6.08, 6.04, 7.17], [-5.24, 5.85, 7.19], [0.48, 2.68, 7.12], [-3.32, 7.07, 8.65], [2.39, 3.76, 8.59], [0.51, 7.08, 8.65], [6.15, 3.79, 8.59], [4.26, 2.65, 11.6], [0.45, 0.47, 8.6], [-1.4, 3.8, 8.58], [0.49, 4.94, 10.25], [-1.42, 8.2, 10.27], [4.16, 5.11, 10.06], [2.52, 8.1, 10.15], [-1.42, 1.53, 10.14], [-3.49, 4.77, 10.18], [2.43, 1.57, 10.19], [-1.32, 5.98, 11.64], [8.09, 2.8, 11.73], [6.28, 5.91, 11.73], [4.02, 6.62, 13.6], [0.52, 2.69, 11.58], [1.15, 4.06, 15.61], [-2.33, 7.35, 15.58], [5.94, 5.4, 15.58], [2.55, 8.76, 15.42], [-4.64, 6.3, 17.3], [-1.19, 3.13, 17.35], [0.17, 8.16, 17.28], [3.49, 4.62, 17.39], [3.0, 2.04, 19.13], [-0.39, 5.64, 19.04], [7.89, 3.98, 19.19], [4.38, 7.16, 19.14], [1.11, 3.77, 20.87], [-2.47, 7.08, 20.89], [5.91, 5.39, 21.16], [2.35, 8.88, 20.84], [-0.99, 5.21, 13.87], [8.1, 4.0, 13.83], [-5.24, 6.01, 11.7], [-1.25, 3.0, 13.1], [3.84, 3.36, 14.27]], "top_of_the_easiest_route_A": [[-1.74, 1.22, 26.25], [-3.65, 4.5, 26.31], [2.08, 1.29, 26.14], [0.28, 4.61, 26.12], [-1.82, 7.69, 25.91], [4.02, 4.52, 26.15], [2.06, 7.89, 26.2], [3.27, 1.29, 23.21], [-1.68, 4.64, 23.58], [7.64, 2.52, 23.68], [2.84, 5.8, 23.77], [3.87, 3.5, 24.17], [0.03, 6.48, 23.38], [-0.31, 2.35, 23.74], [-5.04, 5.41, 23.82], [0.15, 2.38, 25.32], [-0.93, 5.78, 24.53], [3.78, 1.88, 24.68], [2.15, 5.79, 25.29], [0.15, 8.96, 25.32], [5.96, 5.67, 25.54], [-5.51, 5.62, 25.4], [-1.65, 3.48, 26.82], [-3.66, 6.7, 26.82], [2.12, 3.44, 26.84], [0.16, 6.78, 26.8], [5.87, 3.31, 26.74], [3.95, 6.72, 26.77], [0.19, 0.18, 26.76], [-4.75, 6.44, 22.61], [-1.24, 3.28, 22.79], [-0.02, 7.9, 22.6], [3.39, 4.51, 22.95], [0.42, 0.47, 1.69], [-1.45, 3.76, 1.72], [-3.4, 7.08, 1.72], [2.32, 3.77, 1.72], [0.39, 7.07, 1.69], [6.12, 3.72, 1.64], [4.23, 7.02, 1.64], [-5.27, 5.92, 4.75], [0.44, 2.64, 4.78], [-1.47, 5.94, 4.77], [4.23, 2.66, 4.76], [2.34, 5.96, 4.77], [0.43, 9.26, 4.73], [6.14, 5.95, 4.75], [-3.27, 4.88, 7.85], [2.34, 1.47, 7.83], [0.49, 4.82, 7.82], [-1.46, 8.15, 7.77], [4.28, 4.74, 7.81], [2.27, 8.18, 7.78], [-1.49, 1.56, 7.82], [-1.42, 3.73, 10.81], [-3.31, 6.96, 11.0], [2.4, 3.7, 10.81], [0.55, 7.02, 10.83], [6.13, 3.95, 11.02], [4.33, 7.1, 11.49], [0.57, 0.46, 10.82], [4.72, 1.98, 14.68], [0.64, 5.08, 14.5], [-0.46, -0.15, 14.21], [5.26, 6.61, 14.82], [2.34, 3.0, 14.63], [-1.71, 6.17, 14.87], [6.75, 4.27, 14.86], [2.83, 7.46, 14.44], [-3.88, 6.59, 16.16], [0.27, 3.07, 16.24], [0.83, 8.07, 16.09], [4.95, 4.72, 16.63], [2.29, 4.82, 16.52], [-1.68, 7.88, 16.87], [-2.37, 3.01, 16.5], [-6.42, 6.04, 16.3], [2.38, 0.77, 18.26], [-0.86, 4.68, 17.92], [7.49, 3.04, 18.06], [3.58, 5.82, 18.57], [3.52, 3.18, 18.17], [0.28, 7.04, 18.42], [-0.95, 2.1, 18.46], [-4.7, 4.79, 17.94], [4.25, 1.48, 20.0], [0.92, 5.02, 19.89], [-0.53, 0.24, 20.18], [-4.23, 3.49, 20.29], [1.76, 2.53, 20.02], [-1.58, 6.05, 19.97], [6.56, 4.53, 20.04], [3.01, 8.07, 19.78], [-3.46, 6.08, 21.7], [-0.35, 3.46, 21.45], [1.3, 8.02, 21.69], [4.6, 4.81, 21.92], [2.14, 3.98, 22.1], [-1.42, 7.95, 21.76], [-2.62, 2.61, 22.28], [-6.11, 6.47, 21.74], [4.18, 4.75, 12.48], [4.22, 7.05, 8.91], [2.32, 1.58, 0.86], [0.43, 4.87, 0.85], [-1.53, 8.12, 0.73], [4.21, 4.81, 0.85], [2.31, 8.16, 0.9], [-1.49, 1.56, 0.93], [-3.36, 4.89, 0.97], [0.44, 2.65, 2.45], [-1.48, 5.96, 2.44], [4.22, 2.66, 2.43], [2.31, 5.96, 2.42], [0.42, 9.26, 2.41], [6.14, 5.93, 2.41], [-5.3, 5.94, 2.41], [-3.38, 7.05, 4.01], [2.33, 3.75, 4.02], [0.43, 7.06, 4.0], [6.13, 3.75, 3.97], [4.24, 7.04, 3.98], [0.44, 0.45, 4.01], [-1.46, 3.75, 4.02], [2.35, 1.51, 5.55], [0.45, 4.85, 5.54], [-1.47, 8.15, 5.51], [4.25, 4.85, 5.54], [2.33, 8.15, 5.53], [-1.5, 1.56, 5.54], [-3.37, 4.84, 5.56], [-1.42, 5.96, 7.11], [4.25, 2.59, 7.11], [2.44, 6.0, 7.2], [0.41, 9.25, 7.09], [6.07, 5.98, 7.18], [-5.25, 5.81, 7.21], [0.45, 2.62, 7.11], [-3.27, 7.06, 8.7], [2.38, 3.7, 8.57], [0.41, 7.07, 8.62], [6.17, 3.68, 8.73], [4.32, 2.56, 11.55], [0.4, 0.41, 8.6], [-1.42, 3.74, 8.58], [0.48, 4.85, 10.17], [4.22, 5.05, 10.11], [2.49, 8.08, 10.2], [-1.41, 1.49, 10.16], [-3.46, 4.77, 10.2], [2.48, 1.5, 10.16], [-1.32, 5.97, 11.63], [3.8, 3.09, 13.9], [6.87, 1.98, 11.49], [6.28, 6.05, 11.79], [4.07, 6.67, 13.69], [0.51, 2.63, 11.58], [1.37, 3.99, 15.48], [-2.55, 7.32, 15.64], [6.03, 5.47, 15.69], [2.07, 8.65, 15.25], [-5.06, 6.18, 17.17], [-0.98, 3.2, 17.29], [-0.17, 8.18, 17.36], [3.58, 4.63, 17.49], [2.99, 1.99, 19.12], [-0.3, 5.68, 19.06], [7.88, 4.12, 19.19], [4.2, 7.19, 19.15], [1.13, 3.74, 20.87], [-2.46, 7.06, 20.87], [5.84, 5.51, 21.13], [2.28, 9.0, 20.87], [-0.88, 5.23, 13.85], [7.8, 4.01, 13.61], [-5.25, 6.03, 11.73], [-1.27, 3.03, 13.11], [2.23, 5.87, 11.83]]}, "notes_on_the_results": {"doubts": ["At the interface a lone Si vacancy's lowest form has antisites in r²SCAN. Those weren't sought systematically beside the guest, so the pair may be only metastable, and its values don't compare with that vacancy's."]}, "run_times": ["search for forms and paths on the learned potential PET-MAD (178 atoms): 13,278 s on 16 vCPUs (Intel Xeon).", "r²SCAN relaxations of forms, paths and saddles in our DFT code, 16 runs (178 atoms): 16 to 316 s each on one H100.", "force constants on the learned potential PET-MAD, from which DFT's optimiser starts, 11 runs (178 atoms): 72 to 783 s each on 8 vCPUs (AMD EPYC, Intel Xeon).", "search for forms and paths on the learned potential PET-MAD, 14 runs (95 to 178 atoms): 2 to 1,851 s each on 8 vCPUs (AMD EPYC, Intel Xeon).", "r²SCAN single point, with a search for lower electronic states, in our DFT code, 8 runs (178 atoms): 44 to 52 s each on one H100.", "PBEsol stresses of the perfect crystal, for its lattice, in our DFT code (3 atoms): 6 s on 16 vCPUs (AMD EPYC).", "PBEsol single point, with a search for lower electronic states, in our DFT code, 3 runs (178 atoms): 24 to 29 s each on one H100.", "RPBE stresses of the perfect crystal, for its lattice, in our DFT code (3 atoms): 6 s on 16 vCPUs (AMD EPYC).", "RPBE single point, with a search for lower electronic states, in our DFT code, 3 runs (178 atoms): 29 to 33 s each on one H100.", "r²SCAN single point, with a search for lower electronic states, in our DFT code (179 atoms): 611 s on 16 vCPUs (AMD EPYC).", "PBEsol single point, with a search for lower electronic states, in our DFT code (179 atoms): 1,448 s on 16 vCPUs (Intel Xeon).", "RPBE single point, with a search for lower electronic states, in our DFT code (179 atoms): 402 s on 16 vCPUs (Intel Xeon).", "r²SCAN relaxations of forms, paths and saddles in our DFT code, 6 runs (95 atoms): 234 to 429 s each on 8 vCPUs (AMD EPYC 9755).", "r²SCAN single point, with a search for lower electronic states, in our DFT code, 8 runs (95 to 96 atoms): 556 to 699 s each on 8 vCPUs (AMD EPYC, AMD EPYC 9755).", "PBEsol single point, with a search for lower electronic states, in our DFT code, 4 runs (95 to 96 atoms): 292 to 364 s each on 8 vCPUs (AMD EPYC, AMD EPYC 9755).", "RPBE single point, with a search for lower electronic states, in our DFT code, 4 runs (95 to 96 atoms): 335 to 414 s each on 8 vCPUs (AMD EPYC, AMD EPYC 9755)."]}